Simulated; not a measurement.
{"formula": "Cs4NpO5", "space_group": "I4", "property": "refractive index and optical absorption", "method": {"name": "r²SCAN+rVV10 by independent particles, moved to HSE06's gap, without excitons, local fields, phonons or spin–orbit coupling", "program": "dft", "known_error": "We have no test on magnets, and in our tests on 54 other crystals with direct gaps over 1.2 eV, it missed the refractive index measured below the gap by 3% on average."}, "notes": ["Spin–orbit coupling, which is left out, splits a partly filled f shell, and may change the gap and this spectrum markedly.", "The onsets share the error of HSE06's gap. We have no test on such magnets, and in our tests on four magnetic dioxides of actinides HSE06 missed the measured gap by 0.3 eV on average.", "The remaining notes are on the crystal's structure and ground state.", "A partly filled 5f shell has several states in r²SCAN, and a calculation can end in one that is up to 0.1 eV per atom above the lowest, with another gap and another ranking of the magnetic orders.", "The ground state's moments on neptunium are the spins alone, without the orbital moments that spin–orbit coupling brings. The real moments on neptunium, and their order, may be quite different, or they may vanish.", "r²SCAN puts the filled 5f levels of neptunium too high and the empty ones too low, so the real gap may be much wider than r²SCAN's, as it was by 1.5 to 2 eV in our tests of three dioxides.", "With spin–orbit coupling a gap in r²SCAN+rVV10 is usually too narrow, so it needn't be nearer the real one than the gap without.", "r²SCAN+rVV10 can choose the wrong magnetic order, or give one to a crystal that really has none."], "caution": "Some of these results are doubtful; see the notes after them.", "values": {"refractive_index_at_long_wavelengths": 1.82, "electronic_permittivity": 3.33, "refractive_index_at_589_nm": 1.86, "refractive_index_at_589_nm_by_polarisation": {"across c": 1.89, "along c": 1.8}, "birefringence_at_long_wavelengths": 0.084, "birefringence_at_589_nm": 0.087, "abbe_number": 36, "onset_of_direct_absorption_at_1_per_μm_eV": 4.42, "onset_above_band_gap_eV": 0.78, "onset_of_direct_absorption_at_10_per_μm_eV": 4.9, "direct_absorption_at_589_nm_per_μm": 0, "efficiency_of_an_ideal_solar_cell_0.5_μm_thick_by_direct_absorption_percent": 0.0}, "structure": {"cell": {"a": 8.978, "c": 5.744}, "sites": [["Cs", "8c", 0.0927, 0.3025, 0], ["Np", "2a", 0, 0, 0.481], ["O", "2a", 0, 0, 0.1172], ["O", "8c", 0.0764, 0.2084, 0.4977]], "relaxed_in": "r²SCAN+rVV10", "starting_structure": "a calculated one from the Alexandria database"}, "ground_state": {"method": "r²SCAN+rVV10", "program": "dft", "energy_above_hull_meV_per_atom": 49, "magnetic_order": "antiferromagnetic", "kind_of_order_is_decided_in_this_method": false}, "notes_on_the_results": {"notes": ["Every transition is moved up by 1.98 eV, which makes the least direct gap 3.65 eV, as in HSE06. That is also its band gap.", "The transition across r²SCAN+rVV10's least direct gap is forbidden or nearly so: its Kane energy 2|p|²/m is under 0.01 eV. No transition at that point up to 3.0 eV higher has a mean Kane energy of 1 eV.", "Direct absorption that is under 1 per μm, but can still matter in a thick piece, begins at the least direct gap of 3.65 eV.", "Some polarisation reaches 1 per μm at 4.36 eV, and at 4.84 eV all of them do, a spread of 0.47 eV. By axis, it is first reached at 4.39 eV across c and 4.79 eV along c. In between, the strongest absorption falls back to 0.17 per μm, at 4.72 eV.", "Up to 11 eV, the mean ε₂, smoothed by 0.1 eV, has 7 peaks, of which the lowest in energy and the most prominent are 1.3 at 5.0 eV, 2.0 at 5.5 eV, 3.8 at 8.2 eV and 4.2 at 8.9 eV.", "The shift exceeds the gap that it corrects, so the strength of the absorption near the edge is uncertain. Where that absorption is strong, the index is uncertain too, even at long wavelengths. In a magnet one shift for all transitions is crude, and those within an ion's own shell, which colour many such crystals, are missing. With Np, spin–orbit coupling could lower the edge by anything from almost nothing to about 1.2 eV, and no value from this spectrum is corrected for that. If p, d or f levels of Np form a band edge, spin–orbit coupling mixes them, which can brighten a weak or forbidden transition, though not one that parity forbids, and can shrink the spread between polarisations. r²SCAN+rVV10 misplaces the f levels of Np, so the transitions from or to them are unreliable.", "The order of its spins splits polarisations that the given structure makes alike, so the spread of the onsets is unsure, and the birefringence may owe something to that order.", "The remaining notes are on the crystal's structure and ground state.", "The crystal lies 49 meV per atom above another structure of this formula, one built by analogy with a form of Tl₄NpO₅, in space group I4/m.", "The magnetic order is undecided, since the lowest states are too close to rank with confidence.", "The gap depends on the order: in r²SCAN+rVV10 and on the same k-points, another state, with a net moment of 1.0 μB per formula unit, has a gap that is 0.16 eV narrower."]}, "run_times": {"this_property": ["HSE06 single point with band energies, 2 runs (20 atoms, 18 k-points, bands at 6 k-points, spin-polarised): 6.5 to 12 min each on 16 vCPUs.", "PBEsol+U single point, 2 runs (20 atoms, 8 k-points, spin-polarised): 33 to 36 s each on 4 vCPUs (Intel Xeon).", "PBEsol+U search for the lowest filling of the orbitals (20 atoms, 8 k-points, spin-polarised, light settings): 21 s on 4 vCPUs (Intel Xeon).", "r²SCAN+rVV10 single point with independent-particle optics, 2 runs (20 atoms, 128 k-points, spin-polarised): 1.7 min (1 k-point for the optics, 58 empty bands) and 2.3 h (110 empty bands, k·p interpolation between the k-points) on 16 vCPUs.", "Together these used 42 vCPU-hours."]}}